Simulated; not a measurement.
{"formula": "Co5PtSe12", "space_group": "C2/m", "property": "plasma frequency and Fermi velocity", "method": {"name": "r²SCAN+rVV10", "program": "The DFT code and BoltzTraP2 26.3.1", "known_error": "In our tests on 28 metals, its plasma frequencies missed the measured ones by 13% in the median and were mostly too high, most of all in the magnets Fe and FeSn, at 1.7 and 2.6 times the measured."}, "notes": ["BoltzTraP2 interpolated the bands from 1378 irreducible k-points. The sums over the Fermi surface are at 300 K, without spin–orbit coupling. The plasma frequency is Drude's, unscreened. All electrons are taken to have one mean free path λ, which isn't calculated. Correlations that make electrons heavier are left out."], "values": {"plasma_frequency_eV": 2.95, "rms_fermi_velocity_1e5_m_per_s": 3.3, "resistivity_times_mean_free_path_1e-16_ohm_m2": 20.1, "lowest_plasma_frequency_eV": 1.61, "highest_plasma_frequency_eV": 3.43, "resistivity_times_mean_free_path_along_best_axis_1e-16_ohm_m2": 14.7, "resistivity_times_mean_free_path_along_worst_axis_1e-16_ohm_m2": 70.6}, "structure": {"cell": {"a": 6.029, "b": 10.443, "c": 10.877, "beta": 100.74}, "sites": [["Co", "2a", 0, 0, 0], ["Co", "4g", 0, 0.3305, 0], ["Co", "4h", 0, 0.1666, 0.5], ["Pt", "2d", 0, 0.5, 0.5], ["Se", "4i", 0.1078, 0, 0.3776], ["Se", "4i", 0.2953, 0, 0.8849], ["Se", "8j", 0.1344, 0.3247, 0.3776], ["Se", "8j", 0.2064, 0.1663, 0.1171]], "relaxed_in": "r²SCAN+rVV10", "starting_structure": "a calculated one from the Alexandria database"}, "ground_state": {"method": "r²SCAN+rVV10", "program": "dft", "energy_above_hull_meV_per_atom": 68, "magnetic_order": "none"}, "notes_on_the_results": {"notes": ["The plasma frequency is 3.43 eV along a, 3.42 along b and 1.61 normal to the ab plane, with a root mean square of 2.95. On their own k-mesh, these sums have 0.57 states per eV and atom at the Fermi level.", "The resistivity times λ is 14.7 × 10⁻¹⁶ Ω m² along a, 14.9 along b and 70.6 normal to the ab plane, with a harmonic mean of 20.1."]}, "run_times": {"this_property": ["r²SCAN+rVV10 single point with band energies, 8 runs (18 atoms, 144 k-points): from 40 s (bands at 78 k-points) to 3.4 min (bands at 689 k-points) on 16 vCPUs (Intel Xeon), summing to 14 min.", "BoltzTraP2, band interpolation and Boltzmann transport, 4 runs (18 atoms, 7 bands): from 3 s (78 irreducible k-points) to 9 s (1,378 irreducible k-points) on 4 vCPUs (Intel Xeon), summing to 19 s.", "Together these used 3.7 vCPU-hours."]}}